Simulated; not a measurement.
{"material": "amorphous Hf₁O₁.₂₂N₀.₅₂ on SiGe", "family": "amorphous insulators on silicon, germanium and other cubic channels", "design": {"channel": "SiGe", "host": "Hf", "guest": null, "share": 0.2, "nitrogen": 0.3}, "what": "one periodic stack of amorphous Hf₁O₁.₂₂N₀.₅₂ and SiGe(001), with two interfaces", "formula": "Hf45Ge44N28O64Si44", "method": "A stack is periodic, with two abrupt interfaces on SiGe(001), and has no native oxide, interlayer, hydrogen or fixed charge. The insulator has just enough extra anions to take the electrons of the faces' cut bonds. The channel is an unstrained, ordered cell of eight atoms, and not a random alloy. The insulator was melted and quenched between the faces by the learned potential PET-MAD, with every mass set to 25 u, under restraints that keep the channel whole, its back bonds free of anions, the anions apart and the film unpolarised. Then r²SCAN relaxed it for up to about eight steps at one k-point, with the channel's inner planes held, and lined up the two sides by the potentials at their atoms. The insulator's edges are medians over 6 cells of the glass alone, which PET-MAD quenched and r²SCAN relaxed. They are from PBE0 with 1/ε∞ of exact exchange, in one snapshot of PET-MAD's zero-point and 300 K vibrations. The channel's edges are HSE06's at r²SCAN's lattice, with the valence edge raised as spin–orbit coupling raises r²SCAN's. The code is our DFT code, but for the channel's lattice and spin–orbit shift and the glass's ε∞, which are VASP's.", "check_against_measurements": {"summary": "This method failed its check, against internal photoemission from one group on 12 channels and photoemission from seven groups on silicon. Between channels, a change in the insulator's conduction edge over the channel's valence edge was 0.68 eV off (root mean square), where 0.5 was allowed and predicting no change gives 0.70. A change of insulator was 0.69 eV off for electrons, against 0.64, and 0.87 for holes, against 0.92. Without silica, both were about twice as far off as predicting no change. Against internal photoemission, the conduction edges of insulators other than silica lay 0.5 eV too low on silicon, on average, and 0.5 eV too high on germanium. Barriers for holes were 0.7 eV too high on average, and Al₂O₃'s and HfO₂'s on silicon 0.9 to 2.3 eV too high. Nine of the alloy channels weren't compared, SiGe among them. The channel's gap, which the barrier for electrons subtracts, is unchecked, as are the density, the permittivity and the bonds.", "properties": {}}, "caveats": ["The potential feels no long-range field, and it sets where the ions near the interface end up, and so the interface's dipole. Melting eight pairs again in r²SCAN moved their mean barriers by up to 0.7 eV, and the standard errors leave that out.", "A stack has a gap if r²SCAN gives it over 0.3 eV at its one k-point. The others are averaged in, and the mean is unsound if they are the majority.", "By our own rule, a cell is partly crystallised if its cations' strongest Bragg peak is over half a perfect crystal's. Glassy ones have 0.15 to 0.4 of it, and some lie between.", "The hybrid's gaps of these glasses can miss those of real films by about 2 eV either way. Silica's is 9.9 eV against a measured 8.9 (Afanas'ev and Stesmans, 2000)."], "this_stack": {"electron_barrier_ev": 1.509, "hole_barrier_ev": 1.914, "r2scan_gap_at_one_k_point_ev": 0.58}, "mean_of_all_stacks": {"electron_barrier_ev": 1.677, "hole_barrier_ev": 1.75, "percent_with_a_gap": 50.0}, "partly_crystallised": false, "strongest_bragg_peak_of_the_cations": 0.272, "mean_atom_of_the_channel_faces": {"bonds_to_insulator_anions": 1.938, "bonds_to_insulator_cations": 0.125, "bonds_along_the_face": 0.0, "share_with_under_four_bonds": 0.125}, "largest_force_left_ev_angstrom": 0.115, "quench_ps": 13.8, "structure_from_learned_potential": {"lattice_angstrom": [[11.106, 0.0, 0.0], [0.0, 11.106, 0.0], [0.0, 0.0, 30.04]], "sites_fractional": [["Si", 0.0017, 0.0303, 0.4671], ["Ge", 0.2265, 0.2261, 0.4702], ["Si", 0.0451, 0.5056, 0.4651], ["Ge", 0.2294, 0.7434, 0.4558], ["Si", 0.5308, 0.0074, 0.4657], ["Ge", 0.7185, 0.2252, 0.4576], ["Si", 0.5066, 0.5353, 0.4655], ["Ge", 0.7335, 0.7236, 0.4698], ["Si", 0.1357, 0.3709, 0.4155], ["Ge", 0.3807, 0.118, 0.4231], ["Si", 0.107, 0.8894, 0.4186], ["Ge", 0.3861, 0.6394, 0.4123], ["Si", 0.6103, 0.3846, 0.4202], ["Ge", 0.8773, 0.1302, 0.4145], ["Si", 0.629, 0.8698, 0.4186], ["Ge", 0.8888, 0.615, 0.4233], ["Si", 0.0061, 0.2538, 0.3698], ["Ge", 0.2472, 0.0016, 0.3726], ["Si", 0.9985, 0.7502, 0.3726], ["Ge", 0.2542, 0.5032, 0.3701], ["Si", 0.4983, 0.2493, 0.3731], ["Ge", 0.7476, 0.9986, 0.3706], ["Si", 0.5104, 0.7576, 0.3681], ["Ge", 0.7488, 0.5003, 0.3737], ["Si", 0.1223, 0.125, 0.3235], ["Ge", 0.3778, 0.375, 0.3235], ["Si", 0.1223, 0.625, 0.3235], ["Ge", 0.3778, 0.875, 0.3235], ["Si", 0.6223, 0.125, 0.3235], ["Ge", 0.8778, 0.375, 0.3235], ["Si", 0.6223, 0.625, 0.3235], ["Ge", 0.8778, 0.875, 0.3235], ["Si", 0.0027, 0.0, 0.2773], ["Ge", 0.2472, 0.25, 0.2773], ["Si", 0.0027, 0.5, 0.2773], ["Ge", 0.2472, 0.75, 0.2773], ["Si", 0.5027, 0.0, 0.2773], ["Ge", 0.7472, 0.25, 0.2773], ["Si", 0.5027, 0.5, 0.2773], ["Ge", 0.7472, 0.75, 0.2773], ["Si", 0.1223, 0.375, 0.2311], ["Ge", 0.3778, 0.125, 0.2311], ["Si", 0.1223, 0.875, 0.2311], ["Ge", 0.3778, 0.625, 0.2311], ["Si", 0.6223, 0.375, 0.2311], ["Ge", 0.8778, 0.125, 0.2311], ["Si", 0.6223, 0.875, 0.2311], ["Ge", 0.8778, 0.625, 0.2311], ["Si", 0.0027, 0.25, 0.1849], ["Ge", 0.2472, 0.0, 0.1849], ["Si", 0.0027, 0.75, 0.1849], ["Ge", 0.2472, 0.5, 0.1849], ["Si", 0.5027, 0.25, 0.1849], ["Ge", 0.7472, 0.0, 0.1849], ["Si", 0.5027, 0.75, 0.1849], ["Ge", 0.7472, 0.5, 0.1849], ["Si", 0.1223, 0.125, 0.1386], ["Ge", 0.3778, 0.375, 0.1386], ["Si", 0.1223, 0.625, 0.1386], ["Ge", 0.3778, 0.875, 0.1386], ["Si", 0.6223, 0.125, 0.1386], ["Ge", 0.8778, 0.375, 0.1386], ["Si", 0.6223, 0.625, 0.1386], ["Ge", 0.8778, 0.875, 0.1386], ["Si", 0.9998, 0.0047, 0.0923], ["Ge", 0.247, 0.2457, 0.0933], ["Si", 0.0056, 0.5021, 0.0902], ["Ge", 0.2408, 0.7545, 0.087], ["Si", 0.5016, 0.9989, 0.0936], ["Ge", 0.7477, 0.2506, 0.0911], ["Si", 0.4974, 0.5032, 0.0925], ["Ge", 0.7601, 0.7407, 0.0952], ["Si", 0.1231, 0.3664, 0.0471], ["Ge", 0.3678, 0.1131, 0.0465], ["Si", 0.1052, 0.8873, 0.0398], ["Ge", 0.3802, 0.6258, 0.0416], ["Si", 0.6108, 0.3726, 0.0473], ["Ge", 0.8955, 0.1411, 0.0443], ["Si", 0.6331, 0.8698, 0.0559], ["Ge", 0.8881, 0.6348, 0.0418], ["Si", 0.0146, 0.2677, 0.9862], ["Ge", 0.2089, 0.031, 0.9891], ["Si", 0.0083, 0.7585, 0.9867], ["Ge", 0.2814, 0.4517, 0.9991], ["Si", 0.486, 0.2418, 0.0034], ["Ge", 0.7604, 0.9956, 0.0118], ["Si", 0.5262, 0.7528, 0.0059], ["Ge", 0.7253, 0.5217, 0.0063], ["N", 0.9958, 0.0475, 0.6736], ["N", 0.7581, 0.0687, 0.6852], ["Hf", 0.2612, 0.0041, 0.8703], ["N", 0.9747, 0.2995, 0.6813], ["Hf", 0.63, 0.9407, 0.6529], ["Hf", 0.8794, 0.9435, 0.7102], ["O", 0.4279, 0.7039, 0.5788], ["O", 0.4556, 0.4359, 0.7563], ["N", 0.0049, 0.154, 0.587], ["O", 0.9158, 0.9609, 0.5031], ["Hf", 0.414, 0.5817, 0.6351], ["Hf", 0.2307, 0.2644, 0.8103], ["Hf", 0.2682, 0.6099, 0.535], ["O", 0.7972, 0.8517, 0.6551], ["O", 0.6115, 0.7861, 0.8972], ["Hf", 0.794, 0.1215, 0.9095], ["O", 0.6453, 0.5364, 0.7963], ["Hf", 0.1665, 0.6051, 0.9131], ["Hf", 0.075, 0.5543, 0.8165], ["Hf", 0.6263, 0.4566, 0.7282], ["N", 0.2169, 0.1598, 0.6546], ["Hf", 0.4997, 0.1845, 0.8494], ["O", 0.9053, 0.229, 0.9492], ["Hf", 0.1031, 0.0311, 0.6188], ["Hf", 0.1857, 0.8764, 0.7749], ["Hf", 0.6694, 0.168, 0.7316], ["O", 0.8216, 0.2909, 0.8716], ["Hf", 0.2267, 0.3446, 0.6278], ["N", 0.6313, 0.0792, 0.8795], ["O", 0.6372, 0.9041, 0.5821], ["O", 0.2394, 0.2825, 0.7396], ["N", 0.6056, 0.1084, 0.7926], ["O", 0.4049, 0.6751, 0.6963], ["Hf", 0.2998, 0.8237, 0.6749], ["O", 0.8481, 0.0189, 0.774], ["O", 0.485, 0.9491, 0.513], ["O", 0.4853, 0.1087, 0.7107], ["N", 0.7863, 0.588, 0.6079], ["Hf", 0.9099, 0.4591, 0.6328], ["O", 0.6525, 0.6468, 0.7278], ["N", 0.2457, 0.2862, 0.5309], ["O", 0.2413, 0.4502, 0.9392], ["O", 0.4086, 0.0657, 0.5778], ["Hf", 0.7478, 0.4021, 0.8241], ["N", 0.242, 0.4641, 0.8066], ["O", 0.3083, 0.6835, 0.8916], ["Hf", 0.8962, 0.413, 0.9154], ["Hf", 0.0968, 0.1751, 0.7093], ["Hf", 0.274, 0.4547, 0.738], ["O", 0.2051, 0.9746, 0.9346], ["O", 0.3035, 0.485, 0.5859], ["O", 0.3091, 0.8689, 0.8255], ["O", 0.424, 0.9288, 0.89], ["Hf", 0.4555, 0.0123, 0.7681], ["Hf", 0.5014, 0.7535, 0.7483], ["N", 0.8756, 0.0212, 0.8647], ["Hf", 0.0926, 0.7414, 0.6136], ["O", 0.0112, 0.4081, 0.9681], ["Hf", 0.5895, 0.0858, 0.5572], ["N", 0.1576, 0.6043, 0.4777], ["N", 0.9008, 0.5244, 0.792], ["O", 0.6156, 0.6511, 0.9812], ["Hf", 0.6431, 0.6575, 0.5756], ["N", 0.1449, 0.1848, 0.8636], ["O", 0.0619, 0.3973, 0.599], ["O", 0.1086, 0.6424, 0.5634], ["O", 0.1149, 0.7085, 0.7816], ["O", 0.2925, 0.7855, 0.513], ["Hf", 0.4122, 0.3623, 0.549], ["N", 0.7568, 0.3238, 0.761], ["O", 0.5879, 0.1254, 0.6272], ["O", 0.8184, 0.4978, 0.6956], ["N", 0.1242, 0.8265, 0.7007], ["O", 0.0518, 0.4708, 0.8796], ["O", 0.2481, 0.6736, 0.6395], ["O", 0.2834, 0.4623, 0.6714], ["N", 0.7363, 0.9899, 0.9545], ["O", 0.548, 0.4972, 0.5854], ["Hf", 0.4054, 0.1218, 0.645], ["N", 0.8694, 0.7528, 0.7321], ["O", 0.1061, 0.0434, 0.7601], ["Hf", 0.4426, 0.4833, 0.8246], ["O", 0.787, 0.5402, 0.8702], ["O", 0.6151, 0.6178, 0.4909], ["O", 0.3551, 0.3321, 0.8597], ["N", 0.5641, 0.8597, 0.8039], ["N", 0.4081, 0.2977, 0.6204], ["O", 0.576, 0.3461, 0.8383], ["N", 0.4049, 0.4964, 0.5036], ["Hf", 0.7605, 0.6763, 0.6701], ["O", 0.597, 0.8819, 0.7146], ["Hf", 0.7846, 0.6687, 0.7853], ["N", 0.3492, 0.8786, 0.7395], ["Hf", 0.9608, 0.8462, 0.8731], ["O", 0.3762, 0.1429, 0.906], ["O", 0.4386, 0.925, 0.644], ["O", 0.3826, 0.326, 0.9785], ["Hf", 0.8332, 0.9172, 0.5591], ["N", 0.0923, 0.9391, 0.8385], ["O", 0.5513, 0.1489, 0.9703], ["Hf", 0.868, 0.1661, 0.6354], ["O", 0.5157, 0.5706, 0.8785], ["O", 0.55, 0.4904, 0.6677], ["N", 0.7572, 0.4843, 0.9503], ["O", 0.0288, 0.2591, 0.7787], ["O", 0.9779, 0.8819, 0.5953], ["O", 0.6199, 0.2995, 0.6911], ["N", 0.6342, 0.1088, 0.4868], ["Hf", 0.6612, 0.6159, 0.9106], ["Hf", 0.2515, 0.268, 0.9136], ["Hf", 0.0612, 0.2766, 0.5401], ["Hf", 0.549, 0.9884, 0.9343], ["O", 0.7765, 0.0811, 0.579], ["O", 0.8236, 0.7953, 0.8315], ["O", 0.0586, 0.6892, 0.8659], ["O", 0.6015, 0.719, 0.6378], ["Hf", 0.7059, 0.9735, 0.8231], ["O", 0.1173, 0.668, 0.972], ["O", 0.9521, 0.8136, 0.941], ["O", 0.4768, 0.8612, 0.9757], ["O", 0.9933, 0.4183, 0.5048], ["O", 0.7583, 0.7622, 0.5288], ["Hf", 0.0337, 0.6805, 0.7192], ["N", 0.0873, 0.1428, 0.4883], ["O", 0.7855, 0.3267, 0.6185], ["O", 0.5719, 0.271, 0.5559], ["O", 0.09, 0.5037, 0.7364], ["N", 0.3534, 0.1182, 0.8113], ["O", 0.4246, 0.6547, 0.8009], ["O", 0.1411, 0.1931, 0.9686], ["Hf", 0.9256, 0.3863, 0.7405], ["Hf", 0.5941, 0.3415, 0.6247], ["Hf", 0.4501, 0.7682, 0.8582], ["O", 0.9916, 0.6266, 0.6552], ["Hf", 0.3775, 0.8821, 0.5678], ["Hf", 0.0008, 0.089, 0.818], ["N", 0.2238, 0.8897, 0.6063]]}, "structure_after_r2scan": {"lattice_angstrom": [[11.106, 0.0, 0.0], [0.0, 11.106, 0.0], [0.0, 0.0, 30.04]], "sites_fractional": [["Si", 0.0018, 0.025, 0.4651], ["Ge", 0.2248, 0.223, 0.4681], ["Si", 0.0428, 0.5024, 0.4634], ["Ge", 0.2281, 0.7394, 0.455], ["Si", 0.5272, 0.003, 0.4635], ["Ge", 0.7105, 0.215, 0.4515], ["Si", 0.5039, 0.5323, 0.4641], ["Ge", 0.7316, 0.7195, 0.4678], ["Si", 0.1349, 0.3683, 0.4148], ["Ge", 0.3786, 0.115, 0.4219], ["Si", 0.1078, 0.8847, 0.4179], ["Ge", 0.3843, 0.6383, 0.4118], ["Si", 0.6077, 0.383, 0.4189], ["Ge", 0.8795, 0.1277, 0.4132], ["Si", 0.6274, 0.8654, 0.4177], ["Ge", 0.887, 0.6136, 0.4229], ["Si", 0.0061, 0.2537, 0.3688], ["Ge", 0.2455, 0.999, 0.3716], ["Si", 0.9968, 0.7484, 0.372], ["Ge", 0.2524, 0.5013, 0.3696], ["Si", 0.4957, 0.2465, 0.372], ["Ge", 0.745, 0.9966, 0.3699], ["Si", 0.5083, 0.7554, 0.3671], ["Ge", 0.7479, 0.4992, 0.3728], ["Si", 0.1223, 0.125, 0.3235], ["Ge", 0.3778, 0.375, 0.3235], ["Si", 0.1223, 0.625, 0.3235], ["Ge", 0.3778, 0.875, 0.3235], ["Si", 0.6223, 0.125, 0.3235], ["Ge", 0.8778, 0.375, 0.3235], ["Si", 0.6223, 0.625, 0.3235], ["Ge", 0.8778, 0.875, 0.3235], ["Si", 0.0027, 0.0, 0.2773], ["Ge", 0.2472, 0.25, 0.2773], ["Si", 0.0027, 0.5, 0.2773], ["Ge", 0.2472, 0.75, 0.2773], ["Si", 0.5027, 0.0, 0.2773], ["Ge", 0.7472, 0.25, 0.2773], ["Si", 0.5027, 0.5, 0.2773], ["Ge", 0.7472, 0.75, 0.2773], ["Si", 0.1223, 0.375, 0.2311], ["Ge", 0.3778, 0.125, 0.2311], ["Si", 0.1223, 0.875, 0.2311], ["Ge", 0.3778, 0.625, 0.2311], ["Si", 0.6223, 0.375, 0.2311], ["Ge", 0.8778, 0.125, 0.2311], ["Si", 0.6223, 0.875, 0.2311], ["Ge", 0.8778, 0.625, 0.2311], ["Si", 0.0027, 0.25, 0.1849], ["Ge", 0.2472, 0.0, 0.1849], ["Si", 0.0027, 0.75, 0.1849], ["Ge", 0.2472, 0.5, 0.1849], ["Si", 0.5027, 0.25, 0.1849], ["Ge", 0.7472, 0.0, 0.1849], ["Si", 0.5027, 0.75, 0.1849], ["Ge", 0.7472, 0.5, 0.1849], ["Si", 0.1223, 0.125, 0.1386], ["Ge", 0.3778, 0.375, 0.1386], ["Si", 0.1223, 0.625, 0.1386], ["Ge", 0.3778, 0.875, 0.1386], ["Si", 0.6223, 0.125, 0.1386], ["Ge", 0.8778, 0.375, 0.1386], ["Si", 0.6223, 0.625, 0.1386], ["Ge", 0.8778, 0.875, 0.1386], ["Si", 0.9987, 0.005, 0.0916], ["Ge", 0.2468, 0.2457, 0.0933], ["Si", 0.0058, 0.5019, 0.0898], ["Ge", 0.2427, 0.7524, 0.0866], ["Si", 0.5, 0.9984, 0.0934], ["Ge", 0.7478, 0.25, 0.091], ["Si", 0.4961, 0.5045, 0.0921], ["Ge", 0.7596, 0.7416, 0.0945], ["Si", 0.1206, 0.3633, 0.0463], ["Ge", 0.3681, 0.1135, 0.0459], ["Si", 0.1057, 0.8844, 0.0396], ["Ge", 0.3798, 0.6253, 0.039], ["Si", 0.6115, 0.3743, 0.0476], ["Ge", 0.893, 0.1399, 0.0425], ["Si", 0.6283, 0.8672, 0.055], ["Ge", 0.8867, 0.6323, 0.0401], ["Si", 0.0136, 0.2635, 0.9862], ["Ge", 0.2074, 0.0286, 0.9888], ["Si", 0.0097, 0.7558, 0.9857], ["Ge", 0.2778, 0.4487, 0.9983], ["Si", 0.486, 0.2451, 0.0042], ["Ge", 0.7538, 0.9938, 0.0109], ["Si", 0.5279, 0.7508, 0.003], ["Ge", 0.7257, 0.5172, 0.0045], ["N", 0.9968, 0.0421, 0.6702], ["N", 0.7594, 0.0619, 0.6828], ["Hf", 0.2614, 0.9975, 0.8686], ["N", 0.9774, 0.2934, 0.6793], ["Hf", 0.6319, 0.9324, 0.6504], ["Hf", 0.8819, 0.9378, 0.7084], ["O", 0.4256, 0.6977, 0.578], ["O", 0.4552, 0.4305, 0.7544], ["N", 0.0066, 0.151, 0.5845], ["O", 0.9143, 0.956, 0.5005], ["Hf", 0.4109, 0.5731, 0.6329], ["Hf", 0.2283, 0.2577, 0.8097], ["Hf", 0.2664, 0.6051, 0.534], ["O", 0.8016, 0.8471, 0.6526], ["O", 0.6181, 0.7753, 0.8906], ["Hf", 0.7934, 0.1168, 0.908], ["O", 0.647, 0.531, 0.7935], ["Hf", 0.1664, 0.5993, 0.9111], ["Hf", 0.075, 0.5483, 0.8151], ["Hf", 0.6258, 0.4506, 0.726], ["N", 0.2183, 0.1535, 0.6526], ["Hf", 0.5003, 0.1806, 0.8469], ["O", 0.9104, 0.2228, 0.9461], ["Hf", 0.1039, 0.0266, 0.6156], ["Hf", 0.1842, 0.8691, 0.7729], ["Hf", 0.6696, 0.1603, 0.7299], ["O", 0.8176, 0.284, 0.87], ["Hf", 0.2255, 0.3363, 0.6253], ["N", 0.6295, 0.0738, 0.8778], ["O", 0.6351, 0.9012, 0.5787], ["O", 0.2409, 0.2719, 0.7385], ["N", 0.6025, 0.102, 0.7913], ["O", 0.4064, 0.6715, 0.6924], ["Hf", 0.2979, 0.8173, 0.672], ["O", 0.8445, 0.0147, 0.7722], ["O", 0.482, 0.9458, 0.5104], ["O", 0.4861, 0.1027, 0.7092], ["N", 0.7866, 0.5794, 0.6052], ["Hf", 0.9105, 0.4516, 0.6305], ["O", 0.6527, 0.6407, 0.7246], ["N", 0.2446, 0.2841, 0.5281], ["O", 0.2383, 0.4441, 0.9383], ["O", 0.4096, 0.0602, 0.576], ["Hf", 0.7456, 0.3966, 0.8226], ["N", 0.2427, 0.4568, 0.8046], ["O", 0.3068, 0.6718, 0.8863], ["Hf", 0.8971, 0.4053, 0.914], ["Hf", 0.0971, 0.1669, 0.7073], ["Hf", 0.2738, 0.4438, 0.7358], ["O", 0.2082, 0.9725, 0.9341], ["O", 0.3028, 0.4781, 0.5838], ["O", 0.3109, 0.8659, 0.8224], ["O", 0.4235, 0.921, 0.8883], ["Hf", 0.4526, 0.006, 0.767], ["Hf", 0.5014, 0.7483, 0.7449], ["N", 0.8744, 0.0141, 0.8636], ["Hf", 0.0891, 0.7358, 0.612], ["O", 0.0085, 0.404, 0.9672], ["Hf", 0.5888, 0.0809, 0.5552], ["N", 0.1559, 0.6, 0.4763], ["N", 0.9016, 0.5205, 0.789], ["O", 0.6176, 0.6489, 0.9788], ["Hf", 0.6446, 0.6484, 0.5737], ["N", 0.1467, 0.1769, 0.8634], ["O", 0.0619, 0.392, 0.596], ["O", 0.1062, 0.6368, 0.5621], ["O", 0.1136, 0.7022, 0.7801], ["O", 0.2918, 0.7802, 0.5115], ["Hf", 0.413, 0.3564, 0.5471], ["N", 0.7561, 0.3173, 0.7593], ["O", 0.5887, 0.121, 0.6249], ["O", 0.8181, 0.4897, 0.6933], ["N", 0.1212, 0.8189, 0.6987], ["O", 0.0526, 0.4642, 0.8777], ["O", 0.2442, 0.6661, 0.6374], ["O", 0.28, 0.4535, 0.6693], ["N", 0.7262, 0.9909, 0.9537], ["O", 0.5462, 0.4906, 0.5834], ["Hf", 0.4069, 0.1152, 0.6436], ["N", 0.8689, 0.7469, 0.7297], ["O", 0.1, 0.0343, 0.7578], ["Hf", 0.439, 0.4798, 0.8228], ["O", 0.7876, 0.533, 0.8684], ["O", 0.615, 0.6125, 0.4883], ["O", 0.3528, 0.3244, 0.8591], ["N", 0.5617, 0.855, 0.801], ["N", 0.408, 0.2916, 0.6181], ["O", 0.573, 0.342, 0.835], ["N", 0.4036, 0.4936, 0.5024], ["Hf", 0.7652, 0.6706, 0.6678], ["O", 0.5987, 0.8761, 0.7119], ["Hf", 0.7841, 0.6635, 0.7832], ["N", 0.3484, 0.873, 0.7363], ["Hf", 0.9588, 0.8393, 0.8719], ["O", 0.3833, 0.1359, 0.9065], ["O", 0.4395, 0.9184, 0.6414], ["O", 0.3817, 0.3259, 0.9783], ["Hf", 0.8329, 0.9117, 0.5566], ["N", 0.0913, 0.932, 0.837], ["O", 0.5534, 0.1579, 0.9696], ["Hf", 0.8672, 0.1597, 0.633], ["O", 0.5159, 0.5621, 0.8764], ["O", 0.5484, 0.4839, 0.6655], ["N", 0.7579, 0.4775, 0.9487], ["O", 0.0289, 0.2527, 0.7776], ["O", 0.9793, 0.8781, 0.5914], ["O", 0.622, 0.2927, 0.6889], ["N", 0.6327, 0.103, 0.4838], ["Hf", 0.661, 0.609, 0.9083], ["Hf", 0.2555, 0.2616, 0.9136], ["Hf", 0.0599, 0.2738, 0.5375], ["Hf", 0.5378, 0.9994, 0.9334], ["O", 0.7779, 0.0753, 0.5768], ["O", 0.8258, 0.7913, 0.8283], ["O", 0.0558, 0.6832, 0.8651], ["O", 0.6098, 0.7171, 0.6345], ["Hf", 0.7036, 0.9671, 0.8222], ["O", 0.1184, 0.6671, 0.9695], ["O", 0.9488, 0.8098, 0.9405], ["O", 0.481, 0.8573, 0.9714], ["O", 0.9891, 0.4156, 0.5027], ["O", 0.7597, 0.7559, 0.5262], ["Hf", 0.0324, 0.6721, 0.7178], ["N", 0.0869, 0.1378, 0.486], ["O", 0.7867, 0.3206, 0.6157], ["O", 0.5727, 0.2661, 0.5532], ["O", 0.091, 0.4955, 0.7344], ["N", 0.3516, 0.1123, 0.8108], ["O", 0.4263, 0.6497, 0.7981], ["O", 0.1416, 0.187, 0.9688], ["Hf", 0.9248, 0.3791, 0.7387], ["Hf", 0.5948, 0.3358, 0.6228], ["Hf", 0.4533, 0.7633, 0.8553], ["O", 0.9845, 0.6229, 0.6534], ["Hf", 0.3796, 0.8762, 0.5665], ["Hf", 0.9987, 0.0819, 0.8172], ["N", 0.2242, 0.8824, 0.6041]]}, "definitions": "The barrier for holes is the channel's valence edge less the insulator's, and that for electrons is the insulator's conduction edge less the channel's. By our own rule, the glass's valence edge passes over one filled level for every 20 anions, which in oxides usually puts it 0.2 to 0.7 eV under the highest, and with nitrogen can put it further. Its conduction edge passes over up to as many empty levels that are spread over fewer than ten atoms.", "run_times": ["r²SCAN and HSE06 on the channel's crystal in our DFT code (8 atoms): 40 s on 16 vCPUs (AMD EPYC).", "melt, quench and vibrations of the glass with PET-MAD, 6 runs (104 atoms): 945 to 2,884 s each on 4 vCPUs (AMD EPYC, Intel Xeon).", "r²SCAN relaxation of the glass in our DFT code, 6 runs (104 atoms): 218 to 362 s each on 16 vCPUs (AMD EPYC, Intel Xeon).", "levels of the glass in our DFT code, once with HSE06 and twice with dielectric-dependent PBE0, 6 runs (104 atoms): 527 to 971 s each on 16 vCPUs (AMD EPYC, Intel Xeon).", "melt and quench of the insulator on the channel with PET-MAD, 10 runs (225 atoms): 524 to 1,427 s each on 16 vCPUs (AMD EPYC, Intel Xeon).", "r²SCAN relaxation of the stack in our DFT code, 10 runs (225 atoms): 191 to 977 s each on 16 vCPUs (AMD EPYC, Intel Xeon)."]}